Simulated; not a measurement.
{"formula": "Ba2NdBiO6", "space_group": "C2/m", "property": "lattice thermal conductivity", "of": {"temperature_K": 300}, "method": {"name": "harmonic phonons by finite displacements in r²SCAN", "program": "Our DFT code for the forces and phonopy 4.13 for the interpolation, with our own scripts for the force constants and sums", "known_error": "In our tests of r²SCAN, 11 of 136 crystals with a measured structure had an imaginary mode, and in 7 crystals whose lowest mode was at 20i to 73i cm⁻¹, VASP's lay within 9 cm⁻¹ of it."}, "notes": ["Wavevectors q are in the reciprocal axes of the conventional cell.", "The vibrations are calculated without spin–orbit coupling, which can shift them with such heavy atoms.", "Our tests of these vibrations against measurement had no crystal with a partly filled 4f shell in the core.", "The remaining notes are on the crystal's structure and ground state.", "Nd is calculated as trivalent, with its 4f electrons held in the core, so their moment and levels are left out. Its PAW file is pslibrary's, regenerated with an added f projector that was set by agreement with VASP.", "The gap in r²SCAN is usually too narrow, but the 4f levels that are left out, above all Pr's and Tb's, can really lie inside a wide gap, and make the real one narrower still.", "The ground state's values with spin–orbit coupling are our DFT code's without it, plus the changes that VASP finds in r²SCAN, since our DFT code can't add it with our PAW files that hold 4f electrons in the core."], "caution": "Some of these results are doubtful; see the notes after them.", "structure": {"cell": {"a": 10.659, "b": 6.169, "c": 6.222, "beta": 125.24}, "sites": [["Ba", "4i", 0.2481, 0, 0.7413], ["Nd", "2a", 0, 0, 0], ["Bi", "2d", 0, 0.5, 0.5], ["O", "4i", 0.2638, 0, 0.1918], ["O", "8j", 0.0395, 0.2604, 0.3042]], "relaxed_in": "r²SCAN", "starting_structure": "a calculated one from the Materials Project"}, "values": {"conductivity_W_per_m_K": null}, "ground_state": {"method": "r²SCAN", "program": "our DFT code", "energy_above_hull_meV_per_atom": 0, "magnetic_order_without_4f_moments": "none"}, "notes_on_the_results": {"notes": ["No conductivity was calculated, since the Boltzmann equation needs every phonon to be real.", "There are imaginary modes at 1 of the 6 wavevectors that were calculated. The lowest calculated mode is 25i cm⁻¹ at the zone-boundary point q = (1, 0, 0). It has 52% of its kinetic energy on Ba and 48% on O. O moves furthest. So the crystal would probably distort at 0 K, unless zero-point motion prevents it. Heat can make such a structure stable, which harmonic phonons can't show."]}, "run_times": {"this_property": ["Our DFT code, r²SCAN single point, 23 runs (10 atoms, 128 k-points): 18 to 34 s each on 4 vCPUs (AMD EPYC), summing to 11 min.", "Our DFT code, r²SCAN single point, 62 runs (20 atoms, 64 k-points): 14 to 20 s each on 16 vCPUs (AMD EPYC), summing to 18 min.", "Our DFT code, r²SCAN DFPT permittivity and Born charges with their ground state (10 atoms, 96 k-points, 256-point k-mesh for the field's response in a reduced basis, 768-point k-mesh for the sum of the electric susceptibility): 2.5 min on 16 vCPUs (AMD EPYC).", "phonopy, phonon spectrum and thermal properties from given force constants (10 atoms): 5 s on 4 vCPUs (AMD EPYC).", "phonopy, phonon density of states from given force constants (10 atoms): 3 s on 4 vCPUs (AMD EPYC).", "Together these used 6.1 vCPU-hours."]}}